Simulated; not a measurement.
{"formula": "Hg2In2ZrCl6", "space_group": "C2/m", "property": "relaxed structure and formation energy", "method": {"name": "r²SCAN+rVV10", "program": "our DFT code", "known_error": "On layered crystals in our tests, it missed measured formation enthalpies by 0.08 eV per atom and volumes by 1.9% on average. Its competing phases and elements may have used any of our builds. Put on one zero, their energies agreed within 0.13 meV per atom in nine of ten, but about one magnetic run in fifty ended in another state."}, "notes": ["A learned potential took the relaxation's first steps, and DFT finished it. No distortion of lower symmetry was looked for, except any that an order of spins or orbitals brings, so the crystal may be unstable against one.", "The values with spin–orbit coupling rest on a further run, with no atom moved. All the others leave it out. In our tests on six compounds, our DFT code and VASP differed by 0.01 eV per atom on average in the coupling's effect on the formation energy.", "The hull is built from a list of measured and predicted phases of these elements, in the same method. Most of those were relaxed by a learned potential and then loosely by DFT, which in a few left the potential's cell as it was.", "In our tests the cohesive energies of 22 transition metals missed by 0.4 eV per atom on average, and a compound carries its elements' errors in proportion.", "A label such as Cl1 counts that element's sites, in the structure's order.", "Our list of phases has no other structure of this formula, so none was compared.", "The gap of a halide in r²SCAN+rVV10 is typically 25 to 35% too narrow, by our tests."], "structure": {"cell": {"a": 6.536, "b": 15.617, "c": 6.69, "beta": 110.62}, "sites": [["Hg", "4g", 0, 0.3068, 0], ["In", "4h", 0, 0.3326, 0.5], ["Zr", "2c", 0, 0, 0.5], ["Cl", "4i", 0.4008, 0, 0.7033], ["Cl", "8j", 0.0487, 0.1126, 0.2639]], "relaxed_in": "r²SCAN+rVV10", "before_relaxation": {"source": "a calculated one from the Alexandria database", "space_group": "C2/m", "cell": {"a": 7.056, "b": 16.06, "c": 6.838, "beta": 101.07}, "sites": [["Hg", "4g", 0, 0.306, 0], ["In", "4h", 0, 0.3491, 0.5], ["Zr", "2c", 0, 0, 0.5], ["Cl", "4i", 0.3431, 0, 0.6944], ["Cl", "8j", 0.0919, 0.1103, 0.2819]]}}, "values": {"formation_energy_eV_per_atom": -1.319, "energy_above_hull_meV_per_atom": 69, "cohesive_energy_eV_per_atom": 3.19, "band_gap_eV": 1.2, "gap_is_direct": true, "least_direct_gap_eV": 1.2, "density_g_per_cm3": 4.86, "volume_Å3_per_atom": 29.05, "magnetic_order": "none", "formation_energy_with_spin_orbit_eV_per_atom": -1.302, "band_gap_with_spin_orbit_eV": 1.14, "least_direct_gap_with_spin_orbit_eV": 1.14, "dimensions_of_bonding": 2, "is_polar": false, "nearest_neighbours_Å": {"Zr–Cl": 2.46, "In–Cl": 2.94, "Hg–In": 3.37}, "neighbours": {"Hg": "2 In at 3.37 Å (166° apart)", "In": "4 Cl (2 at 2.94 and 2 at 3.12 Å) and 2 Hg at 3.37 Å [InCl₄, all to one side, with angles of 66, 71, 81 and 146°]", "Zr": "6 Cl (4 at 2.46 and 2 at 2.49 Å) [ZrCl₆ octahedron]", "Cl1": "1 Zr at 2.49 Å and 2 In at 3.12 Å", "Cl2": "1 Zr at 2.46 Å and 1 In at 2.94 Å (Zr–Cl–In 101°)"}, "shortest_distances_of_other_pairs_Å": {"Hg–Hg": 3.72}, "lowest_mixture_of_other_formulas": [{"formula": "In2ZrCl6", "space_group": "P4/mnc", "share_of_atoms": 0.818, "formation_energy_eV_per_atom": -1.697, "structure_is_by_analogy": true}, {"formula": "Hg", "share_of_atoms": 0.182}], "energy_above_that_mixture_meV_per_atom": 69}, "notes_on_the_results": {"notes": ["Through its 4 Cl, In shares edges with 1 In and 2 Zr. Through its 6 Cl, Zr shares edges with 4 In. That count leaves out Hg.", "The strongest bonds, judged by their lengths, form layers, and the shortest contact between those is Hg–Cl at 3.47 Å.", "The formation energy is relative to solid Hg, fcc In, ω-Zr (lower in r²SCAN+rVV10 than its usual form) and Cl₂ molecules.", "No moments survive from a start with parallel spins.", "The band gap is direct, at Γ."]}, "run_times": {"relaxation_and_ground_state": ["The learned potential PET-MAD, first guess at the structure, which DFT may not use (11 atoms): 9 s on 4 vCPUs (AMD EPYC).", "Our DFT code, r²SCAN+rVV10 single point, 2 runs (11 atoms): 10 s (20 k-points) and 21 s (32 k-points, spin-polarised) on 4 vCPUs (Intel Xeon).", "Our DFT code, r²SCAN+rVV10 relaxation, 3 runs (11 atoms): from 13 s (120 k-points, 2 steps) to 20 s (32 k-points, 11 steps) on 16 vCPUs (Intel Xeon), summing to 50 s.", "Our DFT code, r²SCAN+rVV10 single point with band energies (11 atoms, 36 k-points, bands at 64 k-points): 14 s on 16 vCPUs (Intel Xeon).", "Our DFT code, r²SCAN+rVV10 single point with band energies (11 atoms, 36 k-points, bands at 5 k-points): 16 s on 4 vCPUs (Intel Xeon).", "Our DFT code, r²SCAN+rVV10+SOC single point with band energies (11 atoms, 20 k-points, bands at 9 k-points): 12 s on 16 vCPUs (Intel Xeon).", "Together these used 24 vCPU-minutes."]}}